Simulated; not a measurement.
{"formula": "GeS2", "space_group": "Fdd2", "property": "relaxed structure and ground state", "method": {"name": "AM05", "program": "VASP 6.6.1", "in_general": "The crystal is relaxed with density functional theory in VASP, a plane-wave PAW code, using AM05, a GGA functional, with spin. DFT starts from a learned potential's guess (PET-MAD or PET-OMat) where that lies near the starting structure, and from the starting structure too where the guess goes far. A few collinear magnetic orders are tried wherever a moment survives, and the relaxation keeps the starting symmetry unless such an order lowers it. All this is at 0 K, for perfectly ordered crystals, without zero-point energy, spin–orbit coupling, a Hubbard U or long-range dispersion forces. VASP gives the energies, forces and stresses, and our own optimiser moves the atoms and the cell, with the stress corrected for the finite cutoff."}, "structure": {"cell": {"a": 10.854, "b": 22.795, "c": 8.43}, "sites": [["Ge", "8a", 0, 0, 0], ["Ge", "16b", 0.1098, 0.1132, 0.2283], ["S", "16b", 0.0438, 0.4287, 0.3271], ["S", "16b", 0.0938, 0.3726, 0.7349], ["S", "16b", 0.0846, 0.2746, 0.3922]], "relaxed_in": "AM05", "starting_structure": "a calculated one from the Materials Project", "before_relaxation": {"space_group": "Fdd2", "cell": {"a": 11.668, "b": 22.674, "c": 7.262}, "sites": [["Ge", "8a", 0, 0, 0], ["Ge", "16b", 0.1211, 0.1128, 0.2565], ["S", "16b", 0.0483, 0.4265, 0.3112], ["S", "16b", 0.0655, 0.3714, 0.795], ["S", "16b", 0.0912, 0.2724, 0.4061]]}}, "values": {"volume_Å3_per_atom": 28.97, "density_g_per_cm3": 2.61, "band_gap_eV": 2.34, "least_direct_gap_eV": 2.4, "magnetic_order": "none"}, "notes_on_the_results": {"notes": ["Relaxed GeS₂: space group Fdd2, 18 atoms in the primitive cell, 28.97 Å³ per atom, 2.61 g/cm³", "Neighbours: Ge1 has 4 S at 2.23 Å [GeS₄ tetrahedron, angles 99 to 115°]. Ge2 has 4 S (1 at 2.22 and 3 at 2.23 Å) [GeS₄ tetrahedron, angles 101 to 114°]. S1 has 2 Ge at 2.22 and 2.23 Å (102° apart). S2 has 2 Ge at 2.23 Å (102° apart). S3 has 2 Ge at 2.23 Å (101° apart). The shortest Ge–Ge distance is 3.43 Å.", "DFT ends in this structure from a learned potential's guess, which lay near the starting structure.", "Elemental S couldn't be calculated in AM05, so there is no formation energy.", "Magnetism: no moments survive from a start with parallel spins.", "Band gap (AM05): 2.34 eV, indirect, from a point near k = (0.42, 0, 0.06) to Γ. At their nearest, the two edges' k-points lie 0.24 Å⁻¹ apart. The least direct gap is 2.40 eV, at Γ. Here k is in the reciprocal axes of the conventional cell."]}, "run_times": {"this_calculation": ["The learned potential PET-MAD, first guess at the structure, which DFT may not use (18 atoms): 12 s on 4 vCPUs (AMD EPYC).", "VASP, AM05 single point, 2 runs (18 atoms): 33 s (15 k-points, spin-polarised, light settings) and 80 s (48 k-points) on 32 vCPUs (AMD EPYC).", "The learned potential PET-OMat, finite-difference Hessian to precondition DFT's relaxation, 2 runs (18 atoms): 8 to 11 s each on 4 vCPUs (AMD EPYC).", "VASP, AM05 relaxation, 2 runs (18 atoms, 15 k-points): 3.9 min (10 steps) and 6.2 min (7 steps) on 32 vCPUs (AMD EPYC).", "VASP, AM05 single point with band energies (18 atoms, 25 k-points, bands at 42 k-points): 1.9 min on 32 vCPUs (Intel Xeon).", "Together these used 7.4 vCPU-hours."]}}